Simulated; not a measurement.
{"formula": "RbKIn2Pb2", "space_group": "P4mm", "property": "optical response and colour of a metal", "method": {"name": "r²SCAN", "program": "dft", "known_error": "In our tests on 21 metals, its reflectance near 633 nm missed the measured one by 4 percentage points in the median, but by 19 to 28 in copper, TiN and AuAl₂, and in an earlier test by 38 in VN."}, "notes": ["The spectrum is that of independent particles, without local fields or spin–orbit coupling. The free electrons' damping isn't calculated, but taken as 0.1 eV. The transitions between bands are smeared by 0.1 eV, and their lifetimes, which would smooth peaks and dips, are left out.", "A reflectance is a flat surface's at normal incidence, and the colour is that of its mirror reflection in daylight. They and ε are means over polarisations. The film is free-standing and has that mean ε, and the sunlight is AM1.5G. The sphere is far smaller than the wavelength, and a value for a range is a mean over photon energy. The dip is the lowest clear local minimum from 390 to 750 nm, and its place is only rough.", "The lowest plasmon is taken as the first energy at which ε₁ rises through zero with an ε₂ under 2, or under 5 if that zero is sharp. The strongest peak of energy loss can lie far higher. Over 8 eV ε₁ often grazes zero, so the plasmon can be many eV wide, and another zero could have counted. Its energy hasn't been tested against measurement."], "values": {"unscreened_plasma_energy_of_free_electrons_eV": 3.35, "least_unscreened_plasma_energy_over_polarisations_eV": 0.77, "polarisation_of_plasmon_and_onset": "across c", "lowest_plasmon_eV": 9.33, "interband_onset_eV": null, "reflectance_percent": {"450 nm": 55, "550 nm": 41, "633 nm": 42, "650 nm": 43}, "permittivity_at_633_nm": {"ε1": 5.6, "ε2": 11}, "dip_in_reflectance": {"wavelength_nm": 600, "reflectance_percent": 40}, "interband_ε2": {"0.5 eV": 6.0, "0.75 eV": 5.6, "1 eV": 8.9, "1.25 eV": 18, "1.5 eV": 14, "2 eV": 11, "3 eV": 14, "5 eV": 2.7}, "colour_CIELAB": {"L*": 70, "a*": 6, "b*": -13, "C*": 14}, "sunlight_absorbed_by_an_opaque_piece_percent": 51, "daylight_through_a_10_nm_film_percent": 33, "width_of_hyperbolic_range_eV": 0.51, "absorption_of_a_small_sphere_in_water_um2_per_um3": {"400 to 700 nm": 14, "700 to 1350 nm": 6.4}, "mean_interband_ε2_from_800_to_2500_nm": 11}, "structure": {"cell": {"a": 4.975, "c": 8.831}, "sites": [["Rb", "1a", 0, 0, 0], ["K", "1b", 0.5, 0.5, 0.3332], ["In", "2c", 0.5, 0, 0.6575], ["Pb", "1a", 0, 0, 0.4443], ["Pb", "1b", 0.5, 0.5, 0.8694]], "relaxed_in": "r²SCAN", "starting_structure": "a calculated one from the Open Quantum Materials Database"}, "ground_state": {"method": "r²SCAN", "program": "dft", "energy_above_hull_meV_per_atom": 2, "magnetic_order": "none"}, "notes_on_the_results": {"notes": ["The free electrons' plasma energy is 3.35 eV (4.1 across c and 0.8 along c). The plasmon is given for light polarised across c, where the crystal conducts best. That polarisation's ε₁ first rises through zero at 0.95 eV, but with an ε₂ of 12 that is too damped to count as a plasmon. The lowest zero that is sharp, or has little loss, is the plasmon at 9.33 eV.", "Up to 8 eV, the mean ε₂ of the transitions between bands has local peaks of 20 at 1.3 eV and 21 at 2.7 eV. For light polarised across c, the ε₂ of the transitions between bands is already over 1 at 0.3 eV, the lowest energy that is looked at, so no onset is given. A clear window, in which it stays under 1 just above the plasmon, is looked for only where the plasmon lies under 5 eV.", "At 633 nm, depending on the polarisation, it reflects 40% across c and 44% along c, a contrast of 3 points by the unrounded values.", "Between 0.5 and 5 eV, a small sphere of it in water absorbs with its most prominent peak at 1.95 eV, where its cross-section for each volume is 14 μm² per μm³ and ε is 0.64 + 9.9i for the polarisation that absorbs most. By 5 eV that cross-section has risen further, to 189. The sphere's plasmon needs ε₁ near −3.5 and a small ε₂.", "From 0.3 eV, the lowest energy that is looked at, to 0.81 eV the crystal is hyperbolic: ε₁ is negative for one polarisation and positive for another, and in both larger in size than ε₂. The loss matters least at 0.55 eV, where ε is −49 + 16i across c and 13 + 4.2i along c. Its upper end is set by the negative ε₁, and just beyond it ε is −9.9 + 10i across c.", "The remaining notes are on the crystal's structure and ground state.", "Spin–orbit coupling takes the ground state's density of states at the Fermi level from 0.21 to 0.07 per eV per atom."]}, "run_times": {"this_property": ["r²SCAN single point with independent-particle optics (6 atoms, 294 k-points, 147-point k-mesh for the optics, 94 bands, k·p interpolation between the k-points): 49 s on 4 vCPUs (Intel Xeon)."]}}